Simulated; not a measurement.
{"formula": "LaSnSbO6", "space_group": "P312", "property": "dielectric response", "method": {"name": "r²SCAN perturbation theory, at 0 K", "program": "dft", "known_error": "In our tests against measurements, in r²SCAN, electronic permittivities of main-group and closed-shell compounds were typically 4% too high (65 crystals), and static ones under 20 were 4% off (85, mostly measured at room temperature)."}, "notes": ["The indices and the reflectance, at normal incidence, hold well below the gap and above the vibrations, and the polarisability is by Clausius and Mossotti's relation. A single permittivity is a mean over directions, and the single index and the reflectance follow from the mean electronic permittivity. The principal indices are listed lowest first, and the birefringence is their spread.", "Tensors have x along a and y in the plane of a and b, and a Born tensor is that of the atom at its site's listed position, with a row for each direction of the field.", "The listed frequencies are harmonic, at Γ and transverse, with each degenerate set given once. Stability away from Γ wasn't calculated.", "The static permittivity is for a cell that keeps its shape, so it leaves out any part from a piezoelectric strain.", "The values leave out spin–orbit coupling.", "The remaining notes are on the crystal's structure and ground state.", "The gap in r²SCAN is typically 20 to 30% too narrow, by our tests."], "values": {"static_permittivity": 13.6, "electronic_permittivity": 3.69, "ionic_permittivity": 9.94, "refractive_index": 1.92, "principal_refractive_indices": [1.869, 1.946, 1.946], "birefringence": 0.077, "reflectance_below_the_gap": 0.099, "electronic_polarisability_Å3_per_formula_unit": 14.5, "static_permittivity_tensor": [[14.1, 0, 0], [0, 14.1, 0], [0, 0, 12.8]], "electronic_permittivity_tensor": [[3.79, 0, 0], [0, 3.79, 0], [0, 0, 3.49]], "born_charges_e": [{"site": "La", "mean": 4.42, "tensor": [[4.13, 0, 0], [0, 4.13, 0], [0, 0, 5.0]]}, {"site": "Sn", "mean": 3.91, "tensor": [[4.35, 0, 0], [0, 4.35, 0], [0, 0, 3.04]]}, {"site": "Sb", "mean": 4.53, "tensor": [[4.92, 0, 0], [0, 4.92, 0], [0, 0, 3.75]]}, {"site": "O", "mean": -2.14, "tensor": [[-2.14, -0.08, -0.74], [-0.08, -2.32, -0.08], [-0.81, -0.07, -1.96]]}], "infrared_active_frequencies_cm-1": [123, 128, 140, 216, 272, 284, 306, 448, 489, 493, 519, 573, 627], "permittivity_that_each_adds": [3.3, 1.86, 0.25, 0.05, 0.11, 1.41, 0.18, 0.7, 0.88, 0.8, 0.31, 0.08, 0.03], "other_optical_frequencies_cm-1": [328, 618, 671], "highest_polar_longitudinal_frequency_cm-1": 682}, "structure": {"cell": {"a": 5.343, "c": 5.206}, "sites": [["La", "1a", 0, 0, 0], ["Sn", "1d", "1/3", "2/3", 0.5], ["Sb", "1f", "2/3", "1/3", 0.5], ["O", "6l", 0.3731, 0.0105, 0.2858]], "relaxed_in": "r²SCAN", "starting_structure": "a calculated one, made by putting other elements into a structure from the Materials Project or the Crystallography Open Database and relaxing it with the learned potential PET-OMat"}, "ground_state": {"method": "r²SCAN", "program": "dft", "energy_above_hull_meV_per_atom": 0, "magnetic_order": "none"}, "notes_on_the_results": {"notes": ["Of the 9.94 that the ions add to the mean permittivity, 3.30 comes from the vibration at 123 cm⁻¹ (kinetic energy 70% La and 10% O), 1.86 from that at 128 cm⁻¹ (48% La, 32% O and 20% Sb) and 1.41 from that at 284 cm⁻¹ (72% O and 28% Sn). The polar vibrations' mean frequency, weighted by what each adds and taken over inverse squares, is 162 cm⁻¹.", "The lowest optical vibration's kinetic energy is 70% La and 10% O, and the highest one's 100% O."]}, "run_times": {"this_property": ["r²SCAN DFPT Γ-point phonons, permittivity and Born charges with their ground state (9 atoms, 81 k-points, further k-points of its own for the field's response): 61 s on 4 vCPUs (Intel Xeon Platinum 8488C)."]}}